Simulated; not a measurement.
{"formula": "C7H7ClN2", "space_group": "Cc", "property": "band gap under pressure", "method": {"name": "r²SCAN+rVV10, from cells of slightly less and more volume with the shape and atoms relaxed, at 0 K", "program": "dft", "known_error": "In our tests of r²SCAN on nine mostly stiff crystals without moments, the gap's dE/d ln V was on average 1.0 eV from the measured one and its dE/dP 7 meV per GPa, though a soft crystal's error per GPa can be many times that."}, "notes": ["Its molecules, chains or layers are only weakly bound to one another, so the modulus, and any slope per GPa, is rough.", "The remaining notes are on the crystal's structure and ground state.", "In a crystal of molecules, the gap in r²SCAN+rVV10 was typically 35 to 45% narrower than by G₀W₀ in our tests."], "caution": "Some of these results are doubtful; see the notes after them.", "structure": {"cell": {"a": 5.598, "b": 15.18, "c": 8.051, "beta": 94.59}, "sites": [["C", "4a", 0, 0.0318, 0], ["C", "4a", 0.0318, 0.0589, 0.4786], ["C", "4a", 0.1617, 0.091, 0.9413], ["C", "4a", 0.2258, 0.0888, 0.3944], ["C", "4a", 0.3566, 0.0604, 0.8613], ["C", "4a", 0.3691, 0.3825, 0.0482], ["C", "4a", 0.3878, 0.0295, 0.337], ["H", "4a", 0.1004, 0.2045, 0.2883], ["H", "4a", 0.1364, 0.1611, 0.9579], ["H", "4a", 0.2595, 0.2195, 0.4731], ["H", "4a", 0.4039, 0.1949, 0.3006], ["H", "4a", 0.3501, 0.4443, 0.5644], ["H", "4a", 0.4825, 0.1067, 0.8147], ["H", "4a", 0.5355, 0.0543, 0.2712], ["N", "4a", 0.2352, 0.3374, 0.1101], ["N", "4a", 0.2509, 0.1821, 0.3619], ["Cl", "4a", 0.2372, 0.2913, 0.6816]], "relaxed_in": "r²SCAN+rVV10", "starting_structure": "a measured one from the Crystallography Open Database"}, "values": {"gap_slope_with_pressure_meV_per_GPa": -62.6, "gap_slope_with_log_volume_eV": 1.01, "least_direct_gap_slope_with_log_volume_eV": 0.46, "hydrostatic_bulk_modulus_GPa": 16.1}, "ground_state": {"method": "r²SCAN+rVV10", "program": "dft", "energy_above_hull_meV_per_atom": 229, "band_gap_eV": 3.54, "magnetic_order": "none"}, "notes_on_the_results": {"notes": ["With 2% less and more volume (steps of 0.02 in ln V), and the shape and atoms relaxed, the pressure changes by +0.35 and −0.30 GPa, which is a bulk modulus of 16.1 GPa. Each 1% of volume changes a by 0.21%, b by 0.32% and c by 0.44%, and the angles too.", "The r²SCAN+rVV10 gap changes by −20 meV when squeezed and by +20 meV when stretched, so dE/d ln V is 1.01 eV and dE/dP is −62.6 meV per GPa.", "The least direct gap changes by −10 meV when squeezed and by +9 meV when stretched, so its dE/d ln V is 0.46 eV and its dE/dP is −28.6 meV per GPa.", "A slope of under 1 eV in the volume is within the method's error, so even its sign is unsure."]}, "run_times": {"this_property": ["r²SCAN+rVV10 relaxation in a fixed cell, 9 runs (34 atoms, 128 k-points): from 14 s (1 step) to 61 s (8 steps) on 16 vCPUs, summing to 5.6 min.", "r²SCAN+rVV10 single point with band energies, 3 runs (34 atoms): from 12 s (36 k-points, bands at 44 k-points) to 21 s (24 k-points, bands at 53 k-points) on 16 vCPUs, summing to 49 s.", "Together these used 1.7 vCPU-hours."]}}